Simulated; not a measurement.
{"formula": "Li3MnRuO6", "space_group": "C2", "property": "relaxed structure and formation energy", "method": {"name": "r²SCAN+U (U = 1.7 eV on Mn)", "program": "dft", "known_error": "On oxides and halides with a U in our tests, it missed measured formation enthalpies by 0.03 eV per atom and volumes by 1% on average. Its competing phases and elements may have used any of our builds. Put on one zero, their energies agreed within 0.13 meV per atom in nine of ten, but about one magnetic run in fifty ended in another state."}, "notes": ["A learned potential took the relaxation's first steps, and DFT finished it. No distortion of lower symmetry was looked for, except any that an order of spins or orbitals brings, so the crystal may be unstable against one.", "The hull is built from a list of measured and predicted phases of these elements, in the same method. Most of those were relaxed by a learned potential and then loosely by DFT, which in a few left the potential's cell as it was.", "The energies of the metals with a U, and of O₂, F₂ and Cl₂, each have a shift that is fitted to measured formation enthalpies.", "A label such as Li1 counts that element's sites, in the structure's order.", "The formation energy is relative to bcc Li, Mn's fitted energy, hcp Ru and O₂'s fitted energy.", "Our list of phases has no other structure of this formula, so none was compared.", "The calculation leaves out spin–orbit coupling, which is strong on Ru, and can change or remove the moments, and with them the order and any gap.", "r²SCAN+U can choose the wrong magnetic order, or give one to a crystal that really has none."], "caution": "Some of these results are doubtful; see the notes after them.", "structure": {"cell": {"a": 4.948, "b": 8.813, "c": 5.028, "beta": 107.29}, "sites": [["Li", "2a", 0, 0, 0], ["Li", "2a", 0, 0.3191, 0], ["Li", "2b", 0, 0.1532, 0.5], ["Mn", "2b", 0, 0.4895, 0.5], ["Ru", "2b", 0, 0.8162, 0.5], ["O", "4c", 0.2227, 0.6499, 0.7147], ["O", "4c", 0.2376, 0.3402, 0.7218], ["O", "4c", 0.2519, 0.4707, 0.279]], "relaxed_in": "r²SCAN+U (U = 1.7 eV on Mn)", "before_relaxation": {"source": "a calculated one from the Open Quantum Materials Database", "space_group": "C2", "cell": {"a": 4.975, "b": 8.772, "c": 4.986, "beta": 108.51}, "sites": [["Li", "2a", 0, 0, 0], ["Li", "2a", 0, 0.3159, 0], ["Li", "2b", 0, 0.1566, 0.5], ["Mn", "2b", 0, 0.4919, 0.5], ["Ru", "2b", 0, 0.8196, 0.5], ["O", "4c", 0.2318, 0.6534, 0.7234], ["O", "4c", 0.2414, 0.3392, 0.7279], ["O", "4c", 0.2492, 0.4771, 0.2728]]}}, "values": {"formation_energy_eV_per_atom": -1.877, "energy_above_hull_meV_per_atom": 35, "band_gap_eV": 1.3, "gap_is_direct": false, "least_direct_gap_eV": 2.04, "density_g_per_cm3": 4.33, "volume_Å3_per_atom": 9.52, "magnetic_order": "ferrimagnetic", "kind_of_order_is_decided_in_this_method": true, "net_moment_μB_per_formula_unit": 0.0, "dimensions_of_bonding": 3, "is_polar": true, "nearest_neighbours_Å": {"Mn–O": 1.89, "Ru–O": 1.95, "Li–O": 1.98}, "neighbours": {"Li1 and Li2": "6 O at 2.07 to 2.24 Å [LiO₆ octahedron, angles 80 to 103°]", "Li3": "6 O (2 at 1.98, 2 at 2.13 and 2 at 2.14 Å) [LiO₆ octahedron, angles 79 to 100°]", "Mn": "6 O (2 at 1.89, 2 at 1.91 and 2 at 1.92 Å) [MnO₆ octahedron, angles 83 to 96°]", "Ru": "6 O (4 at 1.95 and 2 at 1.96 Å) [RuO₆ octahedron, angles 81 to 97°]", "O1, O2 and O3": "1 Mn at 1.89 to 1.92 Å, 1 Ru at 1.95 to 1.96 Å and 3 Li at 1.98 to 2.24 Å"}, "shortest_distances_of_other_pairs_Å": {"Li–Li": 2.81, "Li–Ru": 2.86, "Li–Mn": 2.86, "Mn–Ru": 2.88}, "lowest_mixture_of_other_formulas": [{"formula": "Li2MnO3", "space_group": "C2/m", "share_of_atoms": 0.545, "formation_energy_eV_per_atom": -2.198, "structure_is_from": "the Materials Project"}, {"formula": "LiRuO3", "space_group": "Pnna", "share_of_atoms": 0.455, "formation_energy_eV_per_atom": -1.569, "structure_is_from": "our own calculations"}], "energy_above_that_mixture_meV_per_atom": 35}, "notes_on_the_results": {"notes": ["Through their 6 O, Li1 and Li2 each share edges with 5 Li, 2 Mn and 2 Ru, and corners with 2 Li (Li–O–Li 169 to 170°), 2 Mn and 2 Ru. Through its 6 O, Li3 shares edges with 4 Li, 3 Mn and 3 Ru, and corners with 4 Li (Li–O–Li 169 to 170°). Through its 6 O, Mn shares edges with 7 Li and 3 Ru, and corners with 4 Li. Through its 6 O, Ru shares edges with 7 Li and 3 Mn, and corners with 4 Li.", "Occupations of the d shells' natural orbitals, out of 1 for each spin, with U = 1.7 eV on Mn: Mn, majority 0.99 × 3, 0.49 × 2 and minority 0.33, 0.32, 0.13 × 2, 0.12.", "The band gap runs from the top of the valence bands at a point near k = (0.3, 1, −0.1) in the spin of the negative moments to the bottom of the conduction bands at a point near k = (0.3, 1, −0.25) in the other. At their nearest, the two edges' k-points lie 0.20 Å⁻¹ apart. The least direct gap within one spin lies at the zone-boundary point k = (0, 1, 0). Here k is in the reciprocal axes of the conventional cell.", "The crystal has moments on Ru, which has no U, and in our tests on such compounds the gap in r²SCAN+U was typically a third of HSE06's."]}, "run_times": {"relaxation_and_ground_state": ["The learned potential PET-OMat, first guess at the structure, which DFT may not use (11 atoms): 7 s on 4 vCPUs (Intel Xeon).", "r²SCAN+U single point, 14 runs: from 6 s (11 atoms, 100 k-points, light settings) to 32 s (22 atoms, 48 k-points, spin-polarised, light settings) on 4 vCPUs (Intel Xeon), summing to 3.7 min.", "r²SCAN+U single point, 8 runs (spin-polarised): from 7 s (22 atoms, 64 k-points, light settings) to 24 s (11 atoms, 450 k-points) on 16 vCPUs (Intel Xeon), summing to 1.9 min.", "r²SCAN+U relaxation, 3 runs (spin-polarised): from 10 s (11 atoms, 100 k-points, 5 steps) to 12 s (11 atoms, 100 k-points, 6 steps) on 16 vCPUs (Intel Xeon), summing to 33 s.", "r²SCAN+U single point with band energies, 3 runs (11 atoms, 450 k-points, spin-polarised): from 15 s (bands at 56 k-points) to 40 s (bands at 196 k-points) on 16 vCPUs (Intel Xeon), summing to 76 s.", "Together these used 74 vCPU-minutes."]}}